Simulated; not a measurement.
{"formula": "InGa7O12", "space_group": "P-1", "property": "vacancy", "of": {"defect": "O vacancy", "site": ["O", "2i", 0.1259, 0.8711, 0.1334], "charge": 0}, "method": {"name": "r²SCAN supercell, relaxed in a fixed cell", "program": "dft", "known_error": "In 25 pure metals the vacancy's energy was 0.3 eV from the measured one on average and up to 1.1 eV off, and O's in twelve oxides 0.8 eV and up to 1.9; no alloy or metallic compound was checked, and of magnetic compounds only two oxides, whose O vacancies were 0.3 and 0.9 eV too high."}, "notes": ["It is in a supercell of 120 atoms that repeats every 9.9 Å.", "In the compound the chemical potential of O is at most its element's, and wherever it is lower, the vacancy costs less by as much.", "Only the neutral defect was calculated, though in a crystal with a gap a charged one may cost less.", "An element's sites are numbered in the order in which the structure lists them.", "The remaining notes are on the crystal's structure and ground state.", "The gap in r²SCAN is typically 20 to 30% too narrow, by our tests."], "structure": {"cell": {"a": 7.648, "b": 7.747, "c": 8.508, "alpha": 72.23, "beta": 75.52, "gamma": 67.08}, "sites": [["In", "2i", 0.0227, 0.2895, 0.2882], ["Ga", "2i", 0.0923, 0.0959, 0.7071], ["Ga", "2i", 0.1645, 0.6662, 0.0469], ["Ga", "2i", 0.2274, 0.4593, 0.4589], ["Ga", "2i", 0.2801, 0.0402, 0.0355], ["Ga", "2i", 0.3498, 0.8414, 0.4509], ["Ga", "2i", 0.4175, 0.4071, 0.7948], ["Ga", "2i", 0.4774, 0.2107, 0.2099], ["O", "2i", 0.0352, 0.3173, 0.536], ["O", "2i", 0.0561, 0.2724, 0.0384], ["O", "2i", 0.1259, 0.8711, 0.1334], ["O", "2i", 0.1369, 0.8988, 0.6093], ["O", "2i", 0.2163, 0.4606, 0.6877], ["O", "2i", 0.2259, 0.4456, 0.2201], ["O", "2i", 0.3023, 0.0197, 0.8104], ["O", "2i", 0.3021, 0.0537, 0.2687], ["O", "2i", 0.3708, 0.6182, 0.8786], ["O", "2i", 0.3724, 0.6361, 0.3702], ["O", "2i", 0.4452, 0.2248, 0.4411], ["O", "2i", 0.4649, 0.1912, 0.973]], "relaxed_in": "r²SCAN", "starting_structure": "an ordered model of a disordered alloy, made by putting other elements into a structure from the Materials Project or the Crystallography Open Database and relaxing it with the learned potential PET-OMat"}, "values": {"formation_energy_with_its_atom_put_in_its_element_eV": 4.34, "the_same_with_no_atom_moved_eV": 5.04, "element_as": "O₂ molecules", "change_of_net_moment_muB": 0.0}, "ground_state": {"method": "r²SCAN", "program": "dft", "energy_above_hull_meV_per_atom": 7, "magnetic_order": "none"}, "notes_on_the_results": {"notes": ["Of the sites that DFT relaxed, the cheapest is O3.", "Relaxing moves the nearest atoms: 3 Ga by between 0.24 Å inwards and 0.21 Å outwards. The only distance that shortens by 0.4 Å or more, to under 3.6 Å, is Ga–Ga, from 3.02 to 2.52 Å.", "The crystal's gap in r²SCAN is 2.79 eV, and the vacancy leaves 2.0 electrons in it, about 0.9 eV above the valence band.", "A learned potential (PET-OMat) gave DFT its first guesses, and found no other low minimum by pushing the atoms around this vacancy. Also relaxed: O4, at the same energy (its largest move is Ga's 0.26 Å, its shortest new contact is Ga–Ga at 2.70 Å and its highest filled level lies about 0.6 eV above the valence band); O5, 0.01 eV higher (its largest move is In's 0.36 Å, its shortest new contact is Ga–In at 2.78 Å and its highest filled level lies about 1.0 eV above the valence band); O10, 0.06 eV higher (its largest move is Ga's 0.26 Å, its shortest new contact is Ga–Ga at 2.53 Å and its highest filled level lies about 0.9 eV above the valence band); O2, 0.06 eV higher; O9, 0.18 eV higher; O6, 0.46 eV higher; O7, 0.51 eV higher; O11, 0.53 eV higher; O1, 0.56 eV higher; O8, 0.64 eV higher; O12, 0.74 eV higher."]}, "run_times": {"this_property": ["The learned potential PET-OMat, relaxations of a supercell with a vacancy (119 atoms, 12 defect positions): 2.3 min on 16 vCPUs (Intel Xeon).", "r²SCAN relaxation in a fixed cell, 18 runs (6 k-points): from 38 s (119 atoms, 4 steps) to 95 s (119 atoms, 9 steps) on 16 vCPUs (AMD EPYC), summing to 19 min.", "r²SCAN single point, 53 runs: from 8 s (40 atoms, 36 k-points) to 84 s (119 atoms, 12 k-points) on 16 vCPUs (AMD EPYC), summing to 50 min.", "Together these used 19 vCPU-hours.", "Its runs, timed or not, include those on the perfect crystal, but not any shared ones behind its element's energy."]}}